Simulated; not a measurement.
{"formula": "Ca3(BO3)2", "space_group": "R-3c", "property": "quasiparticle band gap", "method": {"name": "G₀W₀ from r²SCAN, without phonons or spin–orbit coupling", "program": "dft", "known_error": "In our tests on 11 crystals to which it gave over 7 eV, G₀W₀ from r²SCAN missed the measured band gap by 0.45 eV on average and by up to 0.9, and was too wide in all five oxides and too narrow in three of four fluorides."}, "notes": ["Excitons absorb light below this gap: by some tens of meV in a covalent semiconductor, by up to several tenths of an eV in an oxide, and by 1 to 4 eV where molecular ions or separate groups, such as NO₂⁻ or VO₄³⁻, hold them.", "The DFT code gives the quasiparticle levels, and our own scripts extrapolate them in plane waves and k-points and interpolate them onto a denser mesh of k-points.", "Coordinates of k are in the reciprocal axes of the conventional cell."], "caution": "Some of these results are doubtful; see the notes after them.", "values": {"band_gap_eV": 7.94, "gap_type": "direct, or nearly so", "valence_top_at": "Γ", "conduction_bottom_at": "Γ", "least_direct_gap_eV": 7.94, "numerical_error_eV": 0.1, "quasiparticle_weight_at_valence_top": 0.8, "quasiparticle_weight_at_conduction_bottom": 0.86, "gap_between_the_same_states_in_r²SCAN_eV": 5.68, "gap_between_the_same_states_with_bare_exchange_eV": 15.3}, "structure": {"cell": {"a": 8.624, "c": 11.773}, "sites": [["Ca", "18e", 0.3586, 0, 0.25], ["B", "12c", 0, 0, 0.1174], ["O", "36f", 0.0129, 0.1663, 0.385]], "relaxed_in": "r²SCAN", "starting_structure": "a measured one from the Crystallography Open Database"}, "ground_state": {"method": "r²SCAN", "program": "dft", "energy_above_hull_meV_per_atom": 0, "band_gap_eV": 5.67, "magnetic_order": "none"}, "notes_on_the_results": {"notes": ["Other k-points, in another valley or along a flat band, lie so near an edge in energy that whether the gap is direct is too close to tell. Taken at face value, the valence band is about as high at a point near k = (0, 0, 0.62) as at Γ.", "In r²SCAN the valence-band top is at a point near k = (0, 0, 0.75), where G₀W₀'s band is too near its own top to tell which is higher.", "On 32 k-points, with the screening and the empty bands cut off at 100 eV, G₀W₀'s gap is an unconverged 7.31 eV. Extrapolating the mesh, from 16 and 32 points, changes that by −0.01 eV. Extrapolating the basis, by runs with harder PAW files and cutoffs of up to 260 eV on a coarser mesh, and by a remainder that is fitted to higher cutoffs in small cells, changes it by +0.64 eV. The numerical error is about ±0.10 eV, mostly from the basis.", "Leaving out phonons usually makes so wide a gap wider than the real one, but G₀W₀ itself can fall short here, and the two errors then partly cancel: against measured gaps with the phonons' narrowing removed, G₀W₀ from r²SCAN was 0.3 eV too narrow in MgO and 0.9 in LiF.", "The remaining notes are on the crystal's structure and ground state.", "Learned potentials relaxed some other structures of this formula and put them higher, and DFT didn't calculate them, so one may still be lower."]}, "run_times": {"this_property": ["G₀W₀@r²SCAN quasiparticle energies with their ground state, 4 runs (22 atoms): from 11 s (2 k-points, 646 bands, 100 eV screening cutoff) to 41 s (2 k-points, 1,288 bands, 165 eV screening cutoff) on 4 vCPUs (AMD EPYC), summing to 1.8 min.", "G₀W₀@r²SCAN quasiparticle energies with their ground state, 2 runs (22 atoms): 17 s (32 k-points, 646 bands, 100 eV screening cutoff) and 31 s (2 k-points, 2,478 bands, 260 eV screening cutoff) on 16 vCPUs (AMD EPYC).", "r²SCAN single point with band energies (22 atoms, 50 k-points, bands at 5 k-points): 10 s on 4 vCPUs (AMD EPYC).", "Together these used 20 vCPU-minutes."]}}